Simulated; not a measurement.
{"formula": "NiBiAs", "space_group": "Pmn2_1", "property": "optical response and colour of a metal", "method": {"name": "r²SCAN", "program": "dft", "known_error": "In our tests on 21 metals, its reflectance near 633 nm missed the measured one by 4 percentage points in the median, but by 19 to 28 in copper, TiN and AuAl₂, and in an earlier test by 38 in VN."}, "notes": ["The spectrum is that of independent particles, without local fields or spin–orbit coupling. The free electrons' damping isn't calculated, but taken as 0.1 eV. The transitions between bands are smeared by 0.1 eV, and their lifetimes, which would smooth peaks and dips, are left out.", "A reflectance is a flat surface's at normal incidence, and the colour is that of its mirror reflection in daylight. They and ε are means over polarisations. The film is free-standing and has that mean ε, and the sunlight is AM1.5G. The sphere is far smaller than the wavelength, and a value for a range is a mean over photon energy.", "The lowest plasmon is taken as the first energy at which ε₁ rises through zero with an ε₂ under 2, or under 5 if that zero is sharp. The strongest peak of energy loss can lie far higher. Over 8 eV ε₁ often grazes zero, so the plasmon can be many eV wide, and another zero could have counted. Its energy hasn't been tested against measurement."], "structure": {"cell": {"a": 3.785, "b": 5.055, "c": 6.235}, "sites": [["Ni", "2a", 0, 0.2014, 0], ["Bi", "2a", 0, 0.4643, 0.3675], ["As", "2a", 0, 0.0307, 0.6479]], "relaxed_in": "r²SCAN", "starting_structure": "a calculated one from the Alexandria database"}, "values": {"unscreened_plasma_energy_of_free_electrons_eV": 5.01, "least_unscreened_plasma_energy_over_polarisations_eV": 4.6, "polarisation_of_plasmon_and_onset": "along a", "lowest_plasmon_eV": 17.77, "interband_onset_eV": null, "reflectance_percent": {"450 nm": 60, "550 nm": 62, "633 nm": 64, "650 nm": 64}, "permittivity_at_633_nm": {"ε1": -6.2, "ε2": 31}, "interband_ε2": {"0.5 eV": 52, "0.75 eV": 46, "1 eV": 35, "1.25 eV": 36, "1.5 eV": 40, "2 eV": 29, "3 eV": 18, "5 eV": 6.8}, "plasmonic_quality_−ε1/ε2_at_633_nm": 0.2, "colour_CIELAB": {"L*": 83, "a*": 0, "b*": 2, "C*": 2}, "sunlight_absorbed_by_an_opaque_piece_percent": 36, "daylight_through_a_10_nm_film_percent": 16, "width_of_hyperbolic_range_eV": 0.0, "absorption_of_a_small_sphere_in_water_um2_per_um3": {"400 to 700 nm": 12, "700 to 1350 nm": 3.8}, "mean_interband_ε2_from_800_to_2500_nm": 41}, "ground_state": {"method": "r²SCAN", "program": "dft", "energy_above_hull_meV_per_atom": 93, "magnetic_order": "none"}, "notes_on_the_results": {"notes": ["The free electrons' plasma energy is 5.01 eV (5.5 along a, 4.9 along b and 4.6 along c). The plasmon is given for light polarised along a, where the crystal conducts best. That polarisation's ε₁ first rises through zero at 1.15 eV, but with an ε₂ of 32 that is too damped to count as a plasmon. The lowest zero that is sharp, or has little loss, is the plasmon at 17.77 eV.", "For light polarised along a, the ε₂ of the transitions between bands is already over 1 at 0.3 eV, the lowest energy that is looked at, so no onset is given. A clear window, in which it stays under 1 just above the plasmon, is looked for only where the plasmon lies under 5 eV.", "At 633 nm, depending on the polarisation, it reflects 61% along a, 67% along b and 63% along c, a contrast of 6 points.", "The absorption of a small sphere of it in water has no strong, clear peak between 0.5 and 5 eV, but rises to 74 μm² per μm³ by 5 eV. The sphere's plasmon needs ε₁ near −3.5 and a small ε₂.", "From 1.59 eV to 1.86 eV, ε₁ is negative for one polarisation and positive for another, and that is the widest of several such stretches. But to count as hyperbolic it has to be larger in size than ε₂ in both, and no such range is 0.05 eV wide. Within that stretch it comes nearest at 1.76 eV, where ε is −6.6 + 29i along a, −5.5 + 36i along b and 2.6 + 33i along c."]}, "run_times": {"this_property": ["r²SCAN single point with independent-particle optics (6 atoms, 480 k-points, 240-point k-mesh for the optics, 95 bands, k·p interpolation between the k-points): 1.7 min on 4 vCPUs (Intel Xeon)."]}}